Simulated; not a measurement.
{"material": "amorphous La₀.₉Ti₀.₁O₁.₅₅ on GaP", "family": "amorphous insulators on silicon, germanium and other cubic channels", "design": {"channel": "GaP", "host": "La", "guest": "Ti", "share": 0.1, "nitrogen": 0}, "what": "one cell of amorphous La₀.₉Ti₀.₁O₁.₅₅", "formula": "La32Ti4O56", "method": "Quenched from the melt with the learned potential PET-MAD, which also gave the vibrations, and relaxed with its cell in r²SCAN (our DFT code). The gap with vibrations is from one snapshot, so its difference from the gap at rest is noisy. A gap is at Γ. It passes over one filled level for every 20 anions, and up to as many empty ones that are spread over fewer than ten atoms. The optical permittivity is from r²SCAN in VASP.", "check_against_measurements": {"summary": "This method failed its check, against internal photoemission from one group on 12 channels and photoemission from seven groups on silicon. Between channels, a change in the insulator's conduction edge over the channel's valence edge was 0.68 eV off (root mean square), where 0.5 was allowed and predicting no change gives 0.70. A change of insulator was 0.69 eV off for electrons, against 0.64, and 0.87 for holes, against 0.92. Without silica, both were about twice as far off as predicting no change. Against internal photoemission, the conduction edges of insulators other than silica lay 0.5 eV too low on silicon, on average, and 0.5 eV too high on germanium. Barriers for holes were 0.7 eV too high on average, and Al₂O₃'s and HfO₂'s on silicon 0.9 to 2.3 eV too high. Nine of the alloy channels weren't compared, SiGe among them. The channel's gap, which the barrier for electrons subtracts, is unchecked, as are the density, the permittivity and the bonds.", "properties": {}}, "caveats": ["By our own rule, a cell is partly crystallised if its cations' strongest Bragg peak is over half a perfect crystal's. Glassy ones have 0.15 to 0.4 of it, and some lie between.", "The hybrid's gaps of these glasses can miss those of real films by about 2 eV either way. Silica's is 9.9 eV against a measured 8.9 (Afanas'ev and Stesmans, 2000)."], "quench_ps": 13.8, "partly_crystallised": true, "density_g_cm3": 6.184, "optical_permittivity_zz": 4.426, "gap_ev": {"r2scan": 3.895, "hse06": 4.895, "dielectric_dependent_pbe0": 5.43, "dielectric_dependent_pbe0_with_vibrations": 5.351}, "cations": {"La": {"anions_around": 6.719, "median_bond_angstrom": 2.478}, "Ti": {"anions_around": 5.25, "median_bond_angstrom": 1.901}}, "largest_force_left_ev_angstrom": 0.05, "structure_from_learned_potential": {"lattice_angstrom": [[11.405, 0.0, 0.0], [0.0, 11.405, 0.0], [0.0, 0.0, 11.405]], "sites_fractional": [["O", 0.8267, 0.6837, 0.5608], ["O", 0.4794, 0.7122, 0.487], ["Ti", 0.4502, 0.6493, 0.0861], ["La", 0.0207, 0.0388, 0.9146], ["O", 0.8556, 0.2331, 0.4692], ["La", 0.5421, 0.8033, 0.3233], ["La", 0.9582, 0.5475, 0.6498], ["La", 0.4519, 0.3562, 0.0283], ["O", 0.1844, 0.0411, 0.2957], ["O", 0.285, 0.8776, 0.5028], ["O", 0.4082, 0.7843, 0.9886], ["O", 0.5117, 0.4998, 0.1714], ["O", 0.759, 0.043, 0.3146], ["La", 0.2658, 0.6604, 0.4697], ["La", 0.732, 0.4358, 0.8555], ["O", 0.555, 0.5703, 0.9394], ["O", 0.4413, 0.1925, 0.2392], ["O", 0.8214, 0.512, 0.0315], ["O", 0.1036, 0.3567, 0.6161], ["La", 0.1403, 0.3733, 0.8444], ["La", 0.078, 0.3757, 0.37], ["O", 0.3376, 0.5603, 0.9804], ["O", 0.4504, 0.4538, 0.5258], ["Ti", 0.7919, 0.3922, 0.4372], ["O", 0.6688, 0.4944, 0.399], ["O", 0.2064, 0.9959, 0.0147], ["O", 0.92, 0.4898, 0.431], ["La", 0.3643, 0.0678, 0.3996], ["O", 0.6295, 0.0233, 0.094], ["O", 0.1392, 0.1663, 0.7595], ["La", 0.6325, 0.598, 0.5747], ["O", 0.977, 0.8956, 0.2423], ["O", 0.7586, 0.7427, 0.2835], ["O", 0.6374, 0.7924, 0.6959], ["O", 0.8248, 0.6208, 0.7939], ["La", 0.9809, 0.0678, 0.357], ["La", 0.1853, 0.8598, 0.2006], ["O", 0.086, 0.2452, 0.991], ["O", 0.5911, 0.729, 0.1181], ["O", 0.2895, 0.3697, 0.1496], ["La", 0.118, 0.9085, 0.6142], ["Ti", 0.1924, 0.2202, 0.5863], ["O", 0.0245, 0.4634, 0.1852], ["O", 0.2763, 0.9046, 0.7515], ["La", 0.7046, 0.0688, 0.5042], ["La", 0.5129, 0.3056, 0.6354], ["La", 0.2248, 0.7426, 0.8743], ["O", 0.9171, 0.9198, 0.5167], ["O", 0.8598, 0.0491, 0.7638], ["La", 0.9147, 0.3168, 0.0924], ["La", 0.4373, 0.982, 0.0617], ["La", 0.2135, 0.1826, 0.1411], ["O", 0.8681, 0.0941, 0.0335], ["La", 0.193, 0.5566, 0.1587], ["La", 0.4183, 0.3903, 0.3425], ["La", 0.9362, 0.7369, 0.3946], ["O", 0.3898, 0.664, 0.7462], ["O", 0.0878, 0.1134, 0.5379], ["La", 0.6086, 0.7757, 0.8973], ["O", 0.3814, 0.1725, 0.9916], ["La", 0.9393, 0.6658, 0.9564], ["La", 0.697, 0.1039, 0.9003], ["O", 0.3681, 0.687, 0.2164], ["La", 0.8419, 0.8341, 0.7033], ["La", 0.3227, 0.0883, 0.8203], ["La", 0.4497, 0.86, 0.6368], ["La", 0.7944, 0.9084, 0.1472], ["O", 0.6597, 0.285, 0.0132], ["O", 0.781, 0.3486, 0.2615], ["O", 0.1186, 0.7256, 0.0493], ["La", 0.9044, 0.2295, 0.6716], ["O", 0.133, 0.7068, 0.3204], ["O", 0.7965, 0.8342, 0.9483], ["La", 0.647, 0.1914, 0.2233], ["O", 0.9278, 0.365, 0.8184], ["O", 0.2529, 0.2577, 0.4381], ["O", 0.5228, 0.9795, 0.8502], ["O", 0.687, 0.2342, 0.7399], ["La", 0.7093, 0.5513, 0.2], ["O", 0.0295, 0.2266, 0.2404], ["O", 0.0867, 0.5725, 0.8354], ["O", 0.5669, 0.4838, 0.7367], ["O", 0.586, 0.2197, 0.4509], ["O", 0.3678, 0.3856, 0.8178], ["O", 0.0303, 0.8445, 0.8078], ["O", 0.3465, 0.1599, 0.6273], ["Ti", 0.4373, 0.5359, 0.8254], ["O", 0.0879, 0.7019, 0.5709], ["O", 0.5405, 0.959, 0.4745], ["O", 0.778, 0.4201, 0.6013], ["O", 0.2419, 0.4941, 0.3573], ["O", 0.4024, 0.9278, 0.2514]]}, "structure_after_r2scan": {"lattice_angstrom": [[11.186, 0.033, -0.145], [0.033, 11.42, -0.1], [-0.145, -0.1, 11.633]], "sites_fractional": [["O", 0.8256, 0.6837, 0.5635], ["O", 0.476, 0.7106, 0.4829], ["Ti", 0.4563, 0.6504, 0.0758], ["La", 0.0227, 0.036, 0.9191], ["O", 0.8556, 0.2342, 0.4669], ["La", 0.5375, 0.8002, 0.3221], ["La", 0.9575, 0.5467, 0.6534], ["La", 0.4517, 0.3588, 0.0257], ["O", 0.1869, 0.0444, 0.2997], ["O", 0.2804, 0.8769, 0.5065], ["O", 0.4156, 0.779, 0.9726], ["O", 0.5136, 0.5054, 0.1674], ["O", 0.7557, 0.0417, 0.3108], ["La", 0.2662, 0.6537, 0.482], ["La", 0.7305, 0.4335, 0.8585], ["O", 0.554, 0.5656, 0.9376], ["O", 0.4376, 0.2067, 0.2433], ["O", 0.8205, 0.5141, 0.0324], ["O", 0.0992, 0.3606, 0.6162], ["La", 0.1407, 0.371, 0.8517], ["La", 0.0799, 0.3821, 0.3682], ["O", 0.3352, 0.5592, 0.9732], ["O", 0.4465, 0.4573, 0.5298], ["Ti", 0.7883, 0.3897, 0.4362], ["O", 0.6557, 0.4864, 0.3952], ["O", 0.209, 0.9914, 0.0277], ["O", 0.9141, 0.4906, 0.4303], ["La", 0.3719, 0.0776, 0.403], ["O", 0.6288, 0.0228, 0.0893], ["O", 0.1426, 0.1736, 0.7587], ["La", 0.6294, 0.5955, 0.5754], ["O", 0.9761, 0.8952, 0.2503], ["O", 0.7563, 0.7409, 0.2894], ["O", 0.6349, 0.7871, 0.6942], ["O", 0.8155, 0.6216, 0.7962], ["La", 0.985, 0.0731, 0.3568], ["La", 0.1852, 0.8588, 0.21], ["O", 0.0846, 0.2392, 0.9912], ["O", 0.5982, 0.7319, 0.1115], ["O", 0.2843, 0.3718, 0.1314], ["La", 0.1194, 0.9143, 0.6162], ["Ti", 0.1917, 0.2245, 0.5886], ["O", 0.0237, 0.4667, 0.187], ["O", 0.2751, 0.9094, 0.7556], ["La", 0.7082, 0.0646, 0.4967], ["La", 0.5133, 0.306, 0.6348], ["La", 0.2213, 0.7414, 0.8719], ["O", 0.9094, 0.9245, 0.5187], ["O", 0.8629, 0.0501, 0.7667], ["La", 0.9141, 0.3132, 0.0951], ["La", 0.4345, 0.9682, 0.0553], ["La", 0.2196, 0.1812, 0.1433], ["O", 0.8718, 0.0892, 0.0371], ["La", 0.1972, 0.5593, 0.1593], ["La", 0.4344, 0.3982, 0.3454], ["La", 0.9362, 0.7401, 0.4021], ["O", 0.3771, 0.6562, 0.7394], ["O", 0.0851, 0.1151, 0.5409], ["La", 0.6171, 0.766, 0.8914], ["O", 0.3905, 0.1676, 0.9934], ["La", 0.9385, 0.6652, 0.9563], ["La", 0.6966, 0.1022, 0.9017], ["O", 0.3701, 0.6994, 0.1994], ["La", 0.8423, 0.8365, 0.7018], ["La", 0.3318, 0.0945, 0.8173], ["La", 0.4497, 0.8633, 0.6377], ["La", 0.7921, 0.904, 0.1491], ["O", 0.6668, 0.2841, 0.0159], ["O", 0.7787, 0.3449, 0.2615], ["O", 0.1193, 0.7272, 0.05], ["La", 0.9022, 0.2286, 0.6713], ["O", 0.1347, 0.7053, 0.3281], ["O", 0.8007, 0.8359, 0.951], ["La", 0.643, 0.1883, 0.216], ["O", 0.9278, 0.366, 0.8136], ["O", 0.2502, 0.2612, 0.4452], ["O", 0.5271, 0.9786, 0.8428], ["O", 0.684, 0.2376, 0.7464], ["La", 0.7162, 0.5494, 0.203], ["O", 0.0325, 0.2292, 0.2417], ["O", 0.0843, 0.5713, 0.8349], ["O", 0.565, 0.4866, 0.7366], ["O", 0.5738, 0.2143, 0.4541], ["O", 0.369, 0.3783, 0.8144], ["O", 0.0285, 0.8419, 0.8098], ["O", 0.3492, 0.1559, 0.6265], ["Ti", 0.4314, 0.5326, 0.8215], ["O", 0.0864, 0.7028, 0.5774], ["O", 0.5416, 0.9551, 0.4778], ["O", 0.7727, 0.4176, 0.5966], ["O", 0.2514, 0.4951, 0.352], ["O", 0.4104, 0.939, 0.2497]]}, "run_times": ["r²SCAN and HSE06 on the channel's crystal in our DFT code (8 atoms): 15 s on 16 vCPUs (AMD EPYC).", "melt, quench and vibrations of the glass with PET-MAD, 6 runs (92 atoms): 1,781 to 1,910 s each on 4 vCPUs (AMD EPYC).", "r²SCAN relaxation of the glass in our DFT code, 6 runs (92 atoms): 167 to 620 s each on 16 vCPUs (AMD EPYC).", "levels of the glass in our DFT code, once with HSE06 and twice with dielectric-dependent PBE0, 6 runs (92 atoms): 241 to 458 s each on 16 vCPUs (AMD EPYC, Intel Xeon).", "melt and quench of the insulator on the channel with PET-MAD, 10 runs (207 atoms): 588 to 1,758 s each on 16 vCPUs (AMD EPYC, Intel Xeon).", "r²SCAN relaxation of the stack in our DFT code, 10 runs (207 atoms): 202 to 767 s each on 16 vCPUs (AMD EPYC, Intel Xeon)."]}